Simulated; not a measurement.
{"formula": "FeGe2", "space_group": "I4/mcm", "property": "relaxed structure and ground state", "method": {"name": "RPBE", "program": "dft", "in_general": "The crystal is relaxed with density functional theory in a plane-wave PAW code, using RPBE, a GGA functional, with spin. DFT starts from a learned potential's guess (PET-MAD or PET-OMat) where that lies near the starting structure, and from the starting structure too where the guess goes far. A few collinear magnetic orders are tried wherever a moment survives, and the relaxation keeps the starting symmetry unless such an order lowers it. All this is at 0 K, for perfectly ordered crystals, without zero-point energy, spin–orbit coupling, a Hubbard U or long-range dispersion forces."}, "values": {"volume_Å3_per_atom": 14.79, "density_g_per_cm3": 7.52, "formation_energy_eV_per_atom": -0.024, "band_gap_eV": 0.0, "magnetic_order": "antiferromagnetic", "net_spin_moment_μB_per_formula_unit": 0.0, "largest_atomic_spin_moment_μB": 1.65}, "structure": {"cell": {"a": 5.969, "c": 4.982}, "sites": [["Fe", "4a", 0, 0, 0.25], ["Ge", "8h", 0.1558, 0.6558, 0]], "relaxed_in": "RPBE", "starting_structure": "a calculated one from the Materials Project", "before_relaxation": {"space_group": "I4/mcm", "cell": {"a": 5.919, "c": 4.903}, "sites": [["Fe", "4a", 0, 0, 0.25], ["Ge", "8h", 0.1549, 0.6549, 0]]}}, "notes_on_the_results": {"notes": ["Relaxed FeGe₂: space group I4/mcm, 6 atoms in the primitive cell, 14.79 Å³ per atom, 7.52 g/cm³", "Neighbours: Fe has 2 Fe at 2.49 Å and 8 Ge at 2.58 Å. Ge has 4 Fe at 2.58 Å and 3 Ge (1 at 2.63 and 2 at 2.96 Å).", "Formation energy: −0.024 eV per atom, from ferromagnetic bcc Fe (space group Im-3m) and Ge (space group Fd-3m).", "Magnetism: antiferromagnetic, with no net moment. Spins are parallel out to 2.49 Å, and opposed in all of the Fe–Fe pairs at 4.22 Å and in all at 4.90 Å. The spins form alternating (100) layers, 3.0 Å apart. The moments within atomic spheres, whose radii are about 0.4 of each atom's shortest bond and so grow with it, are Fe ±1.65 μB.", "This is the lowest state found from 17 collinear starts. On the structure relaxed from parallel spins, rougher runs with fewer k-points give the states these energies in meV per Fe, by the share of Fe–Fe pairs that are opposed: none at 2.49 Å, 3/4 at 4.22 Å and half at 5.97 Å, −29; this order (none at 2.49 Å, all at 4.22 Å and none at 5.97 Å), −26; none at 2.49 Å, half at 4.22 Å and all at 5.97 Å, −21; none at 2.49 Å, half at 4.22 Å and half at 5.97 Å, −19.8; parallel, 0; all at 2.49 Å, all at 4.22 Å and none at 5.97 Å, +162. With the full k-points, and relaxed only where that promised a gain, this state lies 30 meV per Fe below parallel spins. Relaxing this order promised next to no gain, so its structure is the one to which the parallel start relaxed. The order that is lowest in the list ends 1.2 meV per Fe above this one. The list leaves out further states, from +38 up.", "Band gap (RPBE): none, as the valence and conduction bands overlap, by at least 0.55 eV. The density of states at the Fermi level, averaged over about 0.1 eV, is 0.26 per eV per atom."]}, "run_times": {"this_calculation": ["RPBE single point, 18 runs: from 3 s (6 atoms, 5×5×5 k-mesh, spin-polarised) to 22 s (12 atoms, 180 k-points, spin-polarised, light settings) on 4 vCPUs, summing to 2.8 min.", "RPBE single point, 7 runs (spin-polarised): from 5 s (12 atoms, 180 k-points, light settings) to 35 s (24 atoms, 384 k-points) on 16 vCPUs, summing to 93 s.", "RPBE relaxation (6 atoms, 8×8×8 k-mesh, spin-polarised, 6 steps): 9 s on 4 vCPUs (AMD EPYC).", "RPBE relaxation, 2 runs (spin-polarised): 11 s (24 atoms, 128 k-points, 5 steps) and 13 s (6 atoms, 10×10×10 k-mesh, 6 steps) on 16 vCPUs.", "RPBE single point, 2 runs (6 atoms, spin-polarised): 8 s (7×7×7 k-mesh, light settings) and 29 s (10×10×10 k-mesh) on 4 vCPUs (AMD EPYC).", "RPBE single point (6 atoms, 10×10×10 k-mesh, spin-polarised): 73 s on 16 vCPUs (Intel Xeon).", "RPBE relaxation (6 atoms, 8×8×8 k-mesh, spin-polarised, 5 steps): 79 s on 4 vCPUs (AMD EPYC).", "RPBE single point with band energies, 4 runs (12 atoms, 768 k-points, spin-polarised): from 9 s (bands at 6 k-points) to 43 s (bands at 407 k-points) on 16 vCPUs (Intel Xeon), summing to 87 s.", "Together these used 93 vCPU-minutes."]}}